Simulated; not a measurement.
{"material": "amorphous Al₆₇La₃₃ oxynitride with 38% N", "nominal_atomic_percent": {"Al": 29.64, "La": 14.6, "N": 21.19, "O": 34.57}, "how_its_cells_were_made": "The learned potential PET-MAD-S 1.6 cooled 6 melts of about 100 atoms (starting temperature 3600 to 4300 K) at 78 to 95 K/ps, with its pressure corrected to DFT's, to 45% of their starting temperature, and then to 300 K in a few ps. VASP, in r²SCAN+rVV10 without spin, then relaxed each glass's atoms and volume at 0 K. Springs kept the hot anions from pairing. So fast a quench leaves more disorder than a real glass has, and the composition may really crystallise or unmix.", "cells": 6, "density": {"method": "The volume that VASP's r²SCAN+rVV10 gave after the learned potential's quench.", "known_error": "It was 4% from the measured density (root mean square) in 45 oxide glasses and dense films.", "g_per_cm3": 4.5}, "thermal_conductivity": {"method": "Calculated by the harmonic theory of Allen and Feldman, in r²SCAN+rVV10 without spin, by our plane-wave PAW DFT code. That relaxed each cell's atoms again at its volume, to 0.003 eV/Å, and found its force constants by perturbation theory, at 500 eV and Γ. They were interpolated to 4×4×4 wavevectors, with the long-ranged forces of the Born charges. A mode's diffusivity sums its couplings to the others by the heat flux, and we gave that sum's delta function a Gaussian's standard deviation of 1.2 to 1.3 meV, which is four spacings of the lower half of the modes. The modes have Bose–Einstein statistics, and the structure is frozen at every temperature. Anharmonicity, the long free paths of sound waves, any electrons' heat and a film's interfaces are left out.", "known_error": "It usually reads low, and it failed its check on films. For about 55 bulk oxide glasses at room temperature, it gave a median 0.8 of the measured value, and 0.65 to 1.1 for eight in ten. About a quarter of those were measured as diffusivities, which we multiplied by our own heat capacities. For 19 oxide and nitride films the median was 0.8 too, but that range was 0.5 to 1.6, and it predicted the changes between one laboratory's films no better than assuming none. In–Zn and In–Ga–Zn oxides read 0.45 to 0.75, and no oxide of Hf or Zr could be checked. Other temperatures are nearly unchecked, and the cold values can be much lower still, as Si₃N₄'s was at 100 K.", "numerical_tests": "In tests on three to fourteen oxide cells each, other k-points, a higher cutoff or HSE06 moved the value at 300 K by under 2%. Twice the atoms moved Al₂O₃'s by 2%, and SiO₂'s by −1 ± 8%. VASP's force constants, with our own sum, agreed within 3% in two cells.", "cautions": ["Some of these results are doubtful; see the notes after them."], "at_300_k_w_per_m_k": 0.849, "its_standard_error_over_the_cells": 0.01, "by_cell_at_300_k_w_per_m_k": {"1": 0.837, "2": 0.876, "3": 0.885, "4": 0.854, "5": 0.805, "6": 0.838}, "thermal_diffusivity_at_300_k_mm2_per_s": 0.393, "by_temperature_w_per_m_k": {"100 K": 0.359, "150 K": 0.539, "200 K": 0.676, "250 K": 0.777, "300 K": 0.849, "400 K": 0.941, "500 K": 0.993, "600 K": 1.03}, "notes_on_the_results": {"cautions": ["In cell 3, some interpolated modes away from Γ are imaginary, and are left out."]}}, "minimum_thermal_conductivity": {"method": "Cahill and Pohl's formula, for comparison, with the speeds of sound from Voigt's averages of VASP's r²SCAN+rVV10 elastic constants. For those a learned potential proposed how the ions follow a strain.", "known_error": "For about 75 oxides and nitrides, the value at 300 K was a median 1.0 times the measured one, and 0.7 to 1.6 for eight in ten. Such cells' Young's moduli average about a fifth under the measured ones, so the speeds are probably a tenth low.", "longitudinal_and_transverse_speeds_km_per_s": [6.12, 3.25], "at_300_k_w_per_m_k": 1.1, "at_high_temperature_w_per_m_k": 1.2}, "thermodynamics": {"method": "Our harmonic sums over the same r²SCAN+rVV10 modes of our DFT code, at constant volume.", "known_error": "They weren't checked against measurements. They leave out anharmonicity, expansion, the glass transition and the configurational entropy.", "heat_capacity_j_per_g_k": {"100 K": 0.18, "150 K": 0.28, "200 K": 0.363, "250 K": 0.429, "300 K": 0.48, "400 K": 0.548, "500 K": 0.588, "600 K": 0.613}, "vibrational_entropy_at_300_k_j_per_k_and_mole_of_atoms": 17.5, "zero_point_energy_mev_per_atom": 77.8}, "vibrations": {"method": "Our sums over the same harmonic r²SCAN+rVV10 modes and Allen–Feldman diffusivities of our DFT code, with the cells pooled. A participation ratio is 1 where all atoms share a mode's energy equally.", "known_error": "They weren't checked against measurements. In four cells of various glasses, VASP's wavenumbers agreed within about 5 cm⁻¹ (root mean square). So small a cell describes the lowest band poorly, and overstates a localised mode's participation ratio.", "columns": ["per cent of the modes", "their mean diffusivity in mm²/s", "per cent of the conductivity at 300 K", "their mean participation ratio at Γ", "per cent of the infrared intensity at Γ, by the Born charges of every cell"], "by_wavenumber_per_cm": {"0 to 100": [8.1, 0.527, 15.2, 0.13, 1.2], "100 to 200": [14.2, 0.397, 19.4, 0.29, 6.7], "200 to 300": [14.6, 0.429, 19.9, 0.44, 7.7], "300 to 400": [14.9, 0.442, 18.9, 0.43, 11.4], "400 to 500": [12.0, 0.408, 12.2, 0.4, 13.6], "500 to 600": [10.3, 0.297, 6.4, 0.34, 13.4], "600 to 700": [10.0, 0.232, 3.9, 0.27, 19.8], "700 to 800": [8.8, 0.226, 2.7, 0.19, 16.8], "800 to 900": [5.7, 0.196, 1.2, 0.11, 7.3], "900 to 1000": [1.4, 0.071, 0.1, 0.04, 1.8], "1000 to 1100": [0.2, 0.012, 0.0, 0.02, 0.3]}}, "dielectric_response": {"method": "Perturbation theory in r²SCAN+rVV10 by our DFT code, on a shifted 2×2×2 mesh, with the ions' part from the harmonic modes at Γ. One soft mode can dominate that part in a cell, so these are medians over every cell.", "known_error": "These weren't themselves checked against measurements. In 356 oxide cells both constants were a median 2% above those of a method in VASP, whose static constant erred by about 25% against measured oxides. That one was 1.6 to 1.8 times too high for five of nine films with much La or Zr, and only 0.4 to 0.6 of the four highest measured constants, those of Nb₂O₅, SrTa₂O₆, LaLuO₃ and a bismuth borate.", "electronic_dielectric_constant": 4.11, "static_dielectric_constant": 16.5, "mean_born_charges_e": {"Al": 2.57, "La": 3.98, "N": -2.6, "O": -2.3}}, "run_times": ["r²SCAN+rVV10 relaxation, perturbation theory with a field and Allen–Feldman sums in our DFT code, 6 runs (95 to 104 atoms): 367 to 505 s each on 16 vCPUs (AMD EPYC)."]}